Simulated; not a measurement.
{"material": "amorphous Al₀.₇Nb₀.₃O₁.₈ on monolayer WS₂", "family": "amorphous insulators on monolayer channels", "design": {"channel": "WS2", "host": "Al", "guest": "Nb", "share": 0.3, "nitrogen": 0}, "what": "one cell of amorphous Al₀.₇Nb₀.₃O₁.₈", "formula": "Al28Nb12O72", "method": "Quenched from the melt with the learned potential PET-MAD, which also gave the vibrations, and relaxed with its cell in r²SCAN (our DFT code). The gap with vibrations is from one snapshot, so its difference from the gap at rest is noisy. A gap is at Γ. It passes over one filled level for every 20 anions, and up to as many empty ones that are spread over fewer than ten atoms. Our DFT code is version 0.2.0, and VASP is version 6.6.1, in our patched build r10. PET-MAD gives forces in two ways, as the gradient of its energy and by a quicker direct prediction, which needn't agree with it. This cell was quenched with the gradient, and the glasses in the method's own check against measurements with the direct forces. The optical permittivity is from r²SCAN in VASP.", "check_against_measurements": {"summary": "This method failed its check, against 20 barriers for holes by photoemission on MoS₂ and WS₂ of one or more layers. A change of insulator was 1.31 eV off (root mean square), where 0.5 was allowed and predicting no change gives 1.28. The values were 1.0 eV off, and the worst, one each of TiO₂ and ZnO, 2.5 eV. Three changes of channel on silica were 0.95 eV off, against 0.57. Six conduction edges by internal photoemission were from 0.4 eV too low to 1.4 eV too high. These figures are from before hydrogen was tethered to the anions in the melt. The channel's gap, which the barrier for electrons subtracts, is unchecked, as are the density, the permittivity and the bonds.", "properties": {}}, "caveats": ["By our own rule, a cell is partly crystallised if its cations' strongest Bragg peak is over half a perfect crystal's. Glassy ones have 0.15 to 0.4 of it, and some lie between.", "The hybrid's gaps of these glasses can miss those of real films by about 2 eV either way. Silica's is 9.9 eV against a measured 8.9 (Afanas'ev and Stesmans, 2000)."], "quench_ps": 14.1, "partly_crystallised": false, "density_g_cm3": 3.279, "optical_permittivity_zz": 3.046, "gap_ev": {"r2scan": 3.889, "hse06": 5.041, "dielectric_dependent_pbe0": 6.584, "dielectric_dependent_pbe0_with_vibrations": 6.201}, "cations": {"Al": {"anions_around": 4.357, "median_bond_angstrom": 1.79}, "Nb": {"anions_around": 5.25, "median_bond_angstrom": 1.917}}, "largest_force_left_ev_angstrom": 0.024, "structure_from_learned_potential": {"lattice_angstrom": [[11.572, 0.0, 0.0], [0.0, 11.572, 0.0], [0.0, 0.0, 11.572]], "sites_fractional": [["O", 0.5583, 0.3134, 0.6589], ["O", 0.7468, 0.2868, 0.4022], ["O", 0.4664, 0.0786, 0.8784], ["Al", 0.1109, 0.9457, 0.6143], ["O", 0.877, 0.5657, 0.9662], ["Nb", 0.6351, 0.9973, 0.136], ["Al", 0.4907, 0.4075, 0.8726], ["O", 0.7486, 0.976, 0.5398], ["Nb", 0.7811, 0.334, 0.2372], ["O", 0.3342, 0.7363, 0.3878], ["O", 0.2573, 0.3536, 0.617], ["O", 0.2968, 0.5089, 0.3742], ["O", 0.3193, 0.8768, 0.7551], ["O", 0.5185, 0.7339, 0.8119], ["O", 0.0189, 0.3521, 0.9952], ["Nb", 0.8074, 0.6389, 0.6532], ["Al", 0.4473, 0.0594, 0.5915], ["Nb", 0.4914, 0.8877, 0.8413], ["O", 0.1119, 0.9496, 0.7693], ["Nb", 0.2497, 0.2408, 0.279], ["O", 0.1927, 0.3161, 0.1535], ["Al", 0.4048, 0.3358, 0.6803], ["Al", 0.6021, 0.1456, 0.8987], ["Al", 0.5899, 0.715, 0.235], ["O", 0.152, 0.9078, 0.3687], ["O", 0.9775, 0.9146, 0.5723], ["O", 0.8209, 0.8942, 0.3501], ["O", 0.2414, 0.6842, 0.7961], ["Al", 0.4733, 0.7621, 0.4595], ["O", 0.8162, 0.9786, 0.1158], ["O", 0.2347, 0.0805, 0.2839], ["O", 0.0871, 0.6804, 0.375], ["Al", 0.8388, 0.8438, 0.1942], ["O", 0.8168, 0.3564, 0.8126], ["O", 0.8227, 0.4499, 0.1378], ["O", 0.3583, 0.8449, 0.9614], ["Nb", 0.2109, 0.4735, 0.5024], ["O", 0.5688, 0.8679, 0.4274], ["Al", 0.1298, 0.427, 0.0752], ["O", 0.0547, 0.4774, 0.4634], ["O", 0.6548, 0.6061, 0.6636], ["Al", 0.2907, 0.7381, 0.6592], ["O", 0.8704, 0.6487, 0.255], ["O", 0.6776, 0.8312, 0.197], ["O", 0.5238, 0.3592, 0.4421], ["Nb", 0.995, 0.5653, 0.3152], ["Al", 0.91, 0.0951, 0.0908], ["Al", 0.5111, 0.6246, 0.7066], ["Al", 0.3869, 0.8385, 0.1145], ["O", 0.0374, 0.507, 0.7957], ["O", 0.6049, 0.9112, 0.9425], ["O", 0.6586, 0.6047, 0.1514], ["Nb", 0.0912, 0.0933, 0.8632], ["O", 0.3684, 0.164, 0.6743], ["Al", 0.8089, 0.6041, 0.1144], ["Al", 0.6636, 0.0437, 0.6435], ["O", 0.135, 0.9436, 0.9826], ["O", 0.3763, 0.3142, 0.8345], ["O", 0.6506, 0.0583, 0.2831], ["O", 0.0689, 0.7272, 0.913], ["O", 0.2459, 0.849, 0.1608], ["O", 0.4485, 0.4897, 0.224], ["O", 0.8483, 0.2135, 0.1653], ["O", 0.444, 0.714, 0.1788], ["Al", 0.1446, 0.5934, 0.8679], ["Al", 0.3549, 0.1658, 0.8303], ["O", 0.6028, 0.2989, 0.8766], ["O", 0.4808, 0.9526, 0.1412], ["O", 0.8918, 0.4211, 0.3471], ["O", 0.5351, 0.6523, 0.3672], ["O", 0.9549, 0.1149, 0.9446], ["Nb", 0.932, 0.4309, 0.8899], ["O", 0.4044, 0.2518, 0.2655], ["Al", 0.8615, 0.88, 0.4962], ["O", 0.0002, 0.2676, 0.545], ["Nb", 0.8778, 0.3566, 0.5085], ["O", 0.097, 0.1859, 0.7327], ["O", 0.5363, 0.9639, 0.687], ["Nb", 0.2074, 0.8432, 0.8796], ["O", 0.5801, 0.1244, 0.5391], ["O", 0.6189, 0.3619, 0.2003], ["O", 0.1982, 0.8247, 0.5716], ["O", 0.8449, 0.7486, 0.0592], ["Al", 0.1482, 0.224, 0.5843], ["O", 0.1966, 0.2805, 0.427], ["O", 0.1622, 0.0746, 0.543], ["Al", 0.4969, 0.3653, 0.2995], ["O", 0.07, 0.512, 0.1895], ["Al", 0.6204, 0.2746, 0.5174], ["O", 0.2331, 0.1394, 0.9161], ["O", 0.6492, 0.1244, 0.0386], ["O", 0.7594, 0.2868, 0.6046], ["O", 0.0436, 0.0767, 0.1605], ["O", 0.8587, 0.7135, 0.7873], ["Al", 0.5609, 0.492, 0.1205], ["Al", 0.9154, 0.7146, 0.9295], ["Al", 0.6901, 0.2875, 0.746], ["Al", 0.3952, 0.6143, 0.3007], ["O", 0.8666, 0.4967, 0.5963], ["Al", 0.1925, 0.7725, 0.4269], ["O", 0.4344, 0.7108, 0.602], ["O", 0.8223, 0.7356, 0.5326], ["O", 0.6913, 0.1284, 0.7687], ["O", 0.2316, 0.6044, 0.5855], ["O", 0.1964, 0.5174, 0.9815], ["Nb", 0.1186, 0.9384, 0.1992], ["Al", 0.68, 0.9581, 0.3948], ["O", 0.4527, 0.4893, 0.7408], ["O", 0.5179, 0.4955, 0.9833], ["Al", 0.2435, 0.0179, 0.4248], ["O", 0.3733, 0.9912, 0.4847], ["O", 0.9971, 0.8437, 0.1968]]}, "structure_after_r2scan": {"lattice_angstrom": [[11.721, -0.303, 0.158], [-0.303, 11.701, -0.104], [0.158, -0.104, 11.17]], "sites_fractional": [["O", 0.5728, 0.3216, 0.6505], ["O", 0.7276, 0.3028, 0.4008], ["O", 0.4726, 0.0941, 0.8907], ["Al", 0.1245, 0.9399, 0.6124], ["O", 0.8944, 0.5739, 0.9823], ["Nb", 0.6333, 0.0011, 0.1461], ["Al", 0.4786, 0.4103, 0.8622], ["O", 0.7683, 0.9805, 0.5663], ["Nb", 0.7663, 0.3249, 0.2256], ["O", 0.3254, 0.7305, 0.3935], ["O", 0.2582, 0.3206, 0.5793], ["O", 0.283, 0.5078, 0.3714], ["O", 0.3308, 0.9307, 0.782], ["O", 0.5272, 0.7614, 0.8187], ["O", 0.0107, 0.3541, 0.9679], ["Nb", 0.8105, 0.643, 0.6487], ["Al", 0.48, 0.0172, 0.5702], ["Nb", 0.4976, 0.9085, 0.8586], ["O", 0.1167, 0.9501, 0.7737], ["Nb", 0.2107, 0.2154, 0.2426], ["O", 0.1788, 0.3001, 0.1123], ["Al", 0.4184, 0.2914, 0.6231], ["Al", 0.602, 0.17, 0.9204], ["Al", 0.585, 0.7146, 0.2243], ["O", 0.1522, 0.903, 0.3722], ["O", 0.992, 0.9415, 0.5659], ["O", 0.8143, 0.9016, 0.3606], ["O", 0.246, 0.7084, 0.7979], ["Al", 0.4576, 0.7946, 0.4634], ["O", 0.8175, 0.9903, 0.1232], ["O", 0.2576, 0.0589, 0.2671], ["O", 0.0841, 0.6701, 0.3702], ["Al", 0.8317, 0.8578, 0.1974], ["O", 0.8061, 0.392, 0.8018], ["O", 0.7931, 0.4415, 0.1223], ["O", 0.3652, 0.8475, 0.9759], ["Nb", 0.1987, 0.451, 0.4952], ["O", 0.5677, 0.9, 0.4769], ["Al", 0.1262, 0.4209, 0.0529], ["O", 0.0431, 0.4664, 0.4622], ["O", 0.6573, 0.6464, 0.6453], ["Al", 0.2792, 0.7064, 0.6439], ["O", 0.8695, 0.624, 0.2581], ["O", 0.6734, 0.8353, 0.199], ["O", 0.4845, 0.3018, 0.4591], ["Nb", 0.9945, 0.5501, 0.3089], ["Al", 0.9274, 0.0987, 0.1077], ["Al", 0.518, 0.6517, 0.7101], ["Al", 0.3835, 0.8296, 0.1316], ["O", 0.0334, 0.533, 0.7814], ["O", 0.6099, 0.9353, 0.9646], ["O", 0.6495, 0.5992, 0.1459], ["Nb", 0.0965, 0.0999, 0.8511], ["O", 0.4023, 0.1351, 0.6454], ["Al", 0.8018, 0.6011, 0.1176], ["Al", 0.6822, 0.0564, 0.6643], ["O", 0.1534, 0.9524, 0.0072], ["O", 0.3854, 0.3062, 0.7856], ["O", 0.6592, 0.0609, 0.2991], ["O", 0.0705, 0.7415, 0.9196], ["O", 0.2399, 0.8276, 0.1724], ["O", 0.465, 0.4893, 0.2649], ["O", 0.8592, 0.2171, 0.1676], ["O", 0.4392, 0.701, 0.1742], ["Al", 0.1406, 0.6142, 0.8653], ["Al", 0.3709, 0.1563, 0.8052], ["O", 0.5991, 0.3155, 0.8807], ["O", 0.4807, 0.9428, 0.1704], ["O", 0.8905, 0.4021, 0.3298], ["O", 0.5299, 0.6889, 0.3719], ["O", 0.9728, 0.1087, 0.9565], ["Nb", 0.9313, 0.4497, 0.8796], ["O", 0.3607, 0.2644, 0.2513], ["Al", 0.8728, 0.8905, 0.5039], ["O", 0.9909, 0.2601, 0.5347], ["Nb", 0.8763, 0.3533, 0.5016], ["O", 0.0862, 0.1816, 0.7155], ["O", 0.5551, 0.9701, 0.7025], ["Nb", 0.2234, 0.8614, 0.8878], ["O", 0.6079, 0.1104, 0.5342], ["O", 0.5989, 0.3444, 0.2107], ["O", 0.1891, 0.8048, 0.5785], ["O", 0.8389, 0.7517, 0.0698], ["Al", 0.133, 0.2079, 0.5589], ["O", 0.1579, 0.2648, 0.391], ["O", 0.1873, 0.0688, 0.5367], ["Al", 0.4733, 0.3456, 0.3108], ["O", 0.0694, 0.4967, 0.1789], ["Al", 0.6253, 0.262, 0.5143], ["O", 0.242, 0.1424, 0.8909], ["O", 0.6426, 0.142, 0.0653], ["O", 0.7678, 0.2703, 0.6039], ["O", 0.0611, 0.0914, 0.1858], ["O", 0.8566, 0.7064, 0.7956], ["Al", 0.5516, 0.475, 0.1318], ["Al", 0.9196, 0.722, 0.9385], ["Al", 0.6901, 0.3006, 0.7482], ["Al", 0.3963, 0.6156, 0.3125], ["O", 0.8498, 0.4963, 0.5813], ["Al", 0.1848, 0.7687, 0.4199], ["O", 0.426, 0.7219, 0.607], ["O", 0.8597, 0.7424, 0.5356], ["O", 0.6971, 0.1476, 0.7894], ["O", 0.2265, 0.5688, 0.6018], ["O", 0.1891, 0.5235, 0.9649], ["Nb", 0.1271, 0.9358, 0.1925], ["Al", 0.6889, 0.9764, 0.4234], ["O", 0.4769, 0.5204, 0.7599], ["O", 0.4735, 0.4547, 0.0094], ["Al", 0.2607, 0.0062, 0.4138], ["O", 0.3725, 0.9453, 0.4821], ["O", 0.9898, 0.8614, 0.1997]]}, "run_times": ["r²SCAN and HSE06 on the channel in our DFT code, 2 runs (3 to 12 atoms): 22 to 28 s each on 16 vCPUs (AMD EPYC, Intel Xeon).", "melt and quench of the film with PET-MAD, 16 runs (135 atoms): 810 to 2,739 s each on 4 vCPUs (AMD EPYC, Intel Xeon).", "relaxation of the sheet on the film with PET-MAD and D3, 16 runs (171 atoms): 274 to 690 s each on 4 vCPUs (AMD EPYC, Intel Xeon).", "r²SCAN+rVV10 relaxation of the stack in our DFT code, 16 runs (171 atoms): 51 to 318 s each on 16 vCPUs (AMD EPYC, Intel Xeon).", "melt, quench and vibrations of the glass with PET-MAD, on its energy's gradient, 6 runs (112 atoms): 5,863 to 6,122 s each on 4 vCPUs (AMD EPYC).", "r²SCAN relaxation of the glass in our DFT code, 6 runs (112 atoms): 132 to 457 s each on 16 vCPUs (AMD EPYC).", "levels of the glass in our DFT code, once with HSE06 and twice with dielectric-dependent PBE0, 6 runs (112 atoms): 163 to 801 s each on 16 vCPUs (AMD EPYC, Intel Xeon)."]}